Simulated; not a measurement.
{"material": "amorphous B₃₃Si₂₇Ti₂₁Zr₁₉ oxide", "family": "silicate glasses and oxynitrides", "design": {"base": "B", "second": "Ti", "second_percent": 21, "third": "Si", "third_percent": 27, "fourth": "Zr", "fourth_percent": 19, "nitrogen": 0}, "nominal_atomic_percent": {"B": 11.64, "O": 64.73, "Si": 9.52, "Ti": 7.41, "Zr": 6.7}, "method": "One cell of this glass, which learned potentials quenched from the melt and DFT then relaxed. One cell's values scatter about the glass's. Springs kept the hot anions from pairing. So fast a quench leaves more disorder than a real glass has, and the composition may really crystallise or unmix. VASP then calculated the cells in r²SCAN+rVV10 at one k-point, without spin. A cell counts as relaxed if no force is over 0.15 eV/Å. A learned potential proposes how the ions follow a strain or a field, and directions in which it slides are pinned. That can leave one cell's modulus a fifth too high. The moduli are Voigt's averages, an upper bound. Neighbours are counted within 1.32 times the cation's usual distance to its three nearest anions, and their means are over the cations. The mean bond length averages each kind of bond's median. The formation energy is from the elements' crystals and molecules, whose runs had their own cutoff and k-meshes, with no correction. The electrons' responses are plain r²SCAN's. The spectrum is of independent electrons on a finer mesh, with the empty bands raised by HSE06's shift. Tauc's line is fitted where α is 30,000 to 200,000 per cm, and no gap is given where it ends well below the cells' lowest transitions. The index is at 633 nm, from ε∞ in a finite field, with that spectrum's dispersion.", "check_against_measurements": {"summary": "Against measurements on dense films and bulk glasses of oxides and oxynitrides, this method's mean error, and its root-mean-square error in a change, were: density 1% low and 5% (45 cases); Young's modulus 18% low and 21% (29 cases); index 1% high and 3% (34 cases); dielectric constant κ 3% low and 37% (76 cases); Tauc gap 13% low and 23% (31 cases, and 1 with no value). Over amorphous materials of all sorts, they were 1% high and 2% for 50 bond lengths, and 1% high and 13% for 53 coordination numbers. No formation energy or thermal conductivity was compared.", "properties": {"density": {"bar": "met", "least_change_taken_as_resolved": "12%"}, "Young's modulus": {"bar": "missed, with an error in a change of 21% (23% among films), against a bar of 11% and 64% for predicting no change", "least_change_taken_as_resolved": "26%"}, "refractive index": {"bar": "missed, with an error in a change of 4.1% among films, against a bar of 3.5% and 19% for predicting no change", "least_change_taken_as_resolved": "7%"}, "dielectric constant κ": {"bar": "missed, with an error in a change of 37% (45% among films), against a bar of 15% and 90% for predicting no change", "least_change_taken_as_resolved": "57%"}, "Tauc gap": {"bar": "missed, with an error in a change of 23%, against a bar of 9% and 39% for predicting no change", "least_change_taken_as_resolved": "26%"}, "mean bond length": {"bar": "missed, with an error in a change of 2.7% among films, against a bar of 2% and 22% for predicting no change", "least_change_taken_as_resolved": "4%"}, "mean coordination number": {"bar": "missed, with an error in a change of 13% (15% among films), against a bar of 10% and 69% for predicting no change", "least_change_taken_as_resolved": "17%"}}}, "atoms_in_the_cell": {"B": 12, "O": 66, "Si": 9, "Ti": 8, "Zr": 7}, "density_g_per_cm3": 3.178, "youngs_modulus_gpa": 61.808, "mean_coordination": 4.389, "mean_bond_length_angstrom": 1.763, "formation_energy_ev_per_atom": -3.002, "static_dielectric_constant": 9.923, "refractive_index": 1.83, "tauc_gap_ev": 4.616, "bulk_modulus_gpa": 52.887, "shear_modulus_gpa": 23.677, "electronic_dielectric_constant": 3.245, "hse06_gap_between_levels_at_gamma_ev": 4.319, "failures": [], "structure_from_the_learned_potential": {"cubic_cell_side_angstrom": 10.798, "positions_angstrom": {"B": [[1.538, 7.877, 8.855], [2.96, 3.96, 10.559], [5.288, 8.845, 1.991], [4.34, 5.752, 0.937], [0.194, 10.145, 2.882], [4.066, 0.682, 9.166], [0.951, 2.406, 10.336], [10.33, 6.226, 1.332], [2.881, 7.595, 10.727], [6.572, 2.532, 5.445], [8.492, 6.778, 6.714], [5.9, 1.313, 7.638]], "O": [[1.382, 1.818, 9.261], [5.569, 1.981, 1.56], [10.522, 4.884, 1.262], [0.568, 2.367, 2.972], [10.495, 2.338, 0.035], [6.882, 9.263, 8.966], [3.562, 4.885, 6.523], [5.903, 10.287, 4.534], [4.293, 0.189, 10.412], [7.261, 0.492, 2.629], [8.248, 8.423, 3.631], [9.889, 3.911, 4.593], [6.392, 6.651, 9.917], [1.866, 4.048, 4.478], [3.039, 6.365, 4.374], [5.727, 2.444, 4.349], [1.878, 10.563, 6.131], [4.905, 1.66, 8.681], [8.175, 2.806, 1.714], [1.925, 3.138, 0.334], [2.599, 8.926, 0.218], [3.811, 7.006, 0.722], [9.278, 10.378, 9.894], [0.624, 8.476, 5.346], [4.409, 8.328, 8.751], [7.527, 5.782, 3.308], [5.748, 4.403, 8.358], [5.504, 5.954, 5.011], [0.458, 8.583, 9.281], [1.487, 9.949, 3.386], [0.38, 2.177, 5.681], [5.566, 5.655, 1.462], [8.324, 3.081, 9.766], [10.073, 10.658, 3.744], [5.418, 8.349, 6.341], [5.798, 2.384, 6.685], [7.804, 9.664, 6.105], [8.047, 6.46, 5.434], [9.774, 7.152, 6.861], [7.222, 3.926, 5.425], [7.771, 1.63, 5.387], [3.573, 4.639, 0.749], [2.187, 0.522, 1.112], [0.237, 7.183, 0.708], [4.38, 9.937, 1.951], [5.42, 10.77, 7.073], [3.276, 8.894, 5.098], [2.027, 8.112, 7.616], [6.301, 8.723, 1.097], [2.882, 2.461, 6.946], [1.162, 5.911, 6.151], [9.93, 1.65, 7.79], [8.857, 4.366, 7.492], [8.601, 8.22, 0.159], [7.258, 1.165, 8.148], [3.061, 0.124, 8.404], [2.235, 7.008, 9.697], [7.579, 6.725, 7.709], [5.163, 7.975, 3.037], [7.379, 0.796, 0.047], [9.204, 6.699, 2.034], [8.263, 5.251, 0.051], [3.268, 1.8, 3.223], [10.249, 6.583, 4.264], [10.685, 9.813, 1.604], [3.213, 3.945, 9.262]], "Si": [[7.12, 1.606, 1.421], [0.501, 3.178, 4.385], [0.095, 7.012, 5.684], [6.954, 5.369, 4.796], [3.331, 10.266, 0.694], [1.755, 9.504, 4.915], [6.219, 9.786, 6.055], [8.795, 6.899, 3.645], [2.447, 5.24, 5.412]], "Ti": [[4.176, 3.59, 7.689], [7.631, 9.738, 10.495], [8.707, 1.339, 9.144], [9.259, 3.671, 0.574], [2.063, 2.07, 2.037], [10.391, 8.821, 0.07], [6.063, 7.732, 8.527], [4.483, 7.407, 4.603]], "Zr": [[3.534, 9.318, 7.243], [8.19, 10.369, 4.22], [1.389, 1.355, 7.324], [7.525, 4.872, 8.896], [9.164, 2.909, 6.216], [5.133, 1.017, 3.27], [7.223, 6.666, 1.052]]}}, "structure_relaxed_by_dft": {"cubic_cell_side_angstrom": 10.873, "positions_angstrom": {"B": [[1.519, 7.949, 8.993], [3.173, 3.974, 10.539], [5.327, 8.919, 2.012], [4.43, 5.82, 0.949], [0.137, 10.252, 2.959], [4.054, 0.723, 9.231], [1.047, 2.582, 10.38], [10.434, 6.252, 1.356], [2.918, 7.633, 10.808], [6.572, 2.546, 5.454], [8.549, 6.782, 6.788], [5.885, 1.316, 7.679]], "O": [[1.132, 2.341, 9.101], [5.684, 2.056, 1.565], [10.652, 4.934, 1.147], [0.585, 2.382, 3.052], [10.863, 2.363, 0.33], [6.926, 9.273, 9.062], [3.608, 4.917, 6.529], [5.868, 10.425, 4.569], [4.317, 0.211, 10.466], [7.259, 0.438, 2.632], [8.327, 8.459, 3.654], [9.941, 3.934, 4.613], [6.463, 6.66, 10.015], [1.857, 4.133, 4.526], [3.07, 6.436, 4.409], [5.712, 2.471, 4.36], [1.871, 10.666, 6.19], [4.891, 1.688, 8.719], [8.344, 2.687, 1.687], [2.191, 3.089, 0.237], [2.686, 8.98, 0.179], [3.841, 7.047, 0.74], [9.302, 10.424, 9.951], [0.587, 8.556, 5.439], [4.456, 8.353, 8.776], [7.576, 5.829, 3.37], [5.889, 4.356, 8.38], [5.548, 6.058, 5.072], [0.429, 8.629, 9.445], [1.432, 10.056, 3.476], [0.4, 2.273, 5.755], [5.623, 5.773, 1.567], [8.651, 2.998, 9.808], [10.072, 10.759, 3.813], [5.38, 8.443, 6.351], [5.793, 2.372, 6.698], [7.76, 9.731, 6.127], [8.096, 6.483, 5.508], [9.838, 7.151, 6.931], [7.222, 3.953, 5.457], [7.773, 1.647, 5.379], [3.789, 4.665, 0.632], [2.172, 0.456, 1.072], [0.271, 7.295, 0.862], [4.434, 10.038, 1.928], [5.388, 10.833, 7.148], [3.234, 8.948, 5.193], [2.007, 8.241, 7.759], [6.343, 8.745, 1.126], [2.981, 2.452, 6.927], [1.209, 6.01, 6.209], [9.875, 1.482, 7.703], [8.911, 4.329, 7.524], [8.681, 8.262, 0.228], [7.224, 1.169, 8.198], [2.993, 0.189, 8.514], [2.224, 7.048, 9.801], [7.646, 6.714, 7.804], [5.156, 8.108, 3.096], [7.383, 0.73, 0.043], [9.273, 6.637, 2.07], [8.268, 5.139, 0.102], [3.266, 1.883, 3.041], [10.316, 6.632, 4.328], [10.718, 9.934, 1.666], [3.354, 4.002, 9.227]], "Si": [[7.204, 1.555, 1.422], [0.51, 3.239, 4.427], [0.092, 7.07, 5.751], [6.98, 5.42, 4.855], [3.371, 10.333, 0.676], [1.723, 9.582, 4.998], [6.17, 9.878, 6.076], [8.863, 6.924, 3.684], [2.475, 5.316, 5.448]], "Ti": [[4.264, 3.604, 7.661], [7.672, 9.757, 10.593], [8.743, 1.229, 9.095], [9.415, 3.6, 0.573], [1.958, 2.042, 1.938], [10.462, 8.874, 0.172], [6.113, 7.732, 8.623], [4.502, 7.497, 4.65]], "Zr": [[3.515, 9.409, 7.329], [8.185, 10.415, 4.248], [1.428, 1.447, 7.342], [7.631, 4.841, 8.969], [9.19, 2.899, 6.211], [5.122, 1.085, 3.231], [7.313, 6.657, 1.079]]}}, "run_times": ["melt and quench on the learned potential PET-MAD-S 1.6 (with VASP's single points, to correct its pressure), 6 runs (102 atoms): 7,129 to 11,233 s each on 4 vCPUs (AMD EPYC).", "r²SCAN+rVV10 relaxation in VASP, 6 runs (102 atoms): 408 to 2,495 s each on 16 vCPUs (AMD EPYC).", "r²SCAN response to a field in VASP, 4 runs (102 atoms): 2,308 to 3,380 s each on 16 vCPUs (AMD EPYC).", "r²SCAN+rVV10 force constants in VASP, 4 runs (102 atoms): 789 to 1,081 s each on 16 vCPUs (AMD EPYC).", "r²SCAN+rVV10 elastic constants in VASP, 5 runs (102 atoms): 874 to 2,311 s each on 16 vCPUs (AMD EPYC).", "HSE06 levels in VASP, 4 runs (102 atoms): 138 to 273 s each on 16 vCPUs (AMD EPYC, Intel Xeon).", "r²SCAN optical spectrum in VASP, 4 runs (102 atoms): 538 to 968 s each on 16 vCPUs (AMD EPYC).", "r²SCAN+rVV10 elastic constants in VASP, with no result: 987 s on 16 vCPUs (AMD EPYC)."]}